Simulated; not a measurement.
{"formula": "Ta4ZnSiC2", "space_group": "P-6m2", "property": "relaxed structure and formation energy", "method": {"name": "r²SCAN", "program": "dft", "known_error": "On alloys and other crystals with few anions or none in our tests, it missed measured formation enthalpies by 0.05 eV per atom and volumes by 1.5% on average. Its competing phases and elements may have used any of our builds. Put on one zero, their energies agreed within 0.13 meV per atom in nine of ten, but about one magnetic run in fifty ended in another state."}, "notes": ["A learned potential took the relaxation's first steps, and DFT finished it. No distortion of lower symmetry was looked for, except any that an order of spins or orbitals brings, so the crystal may be unstable against one.", "The values with spin–orbit coupling rest on a further run, with no atom moved. All the others leave it out.", "The hull is built from a list of measured and predicted phases of these elements, in the same method. Most of those were relaxed by a learned potential and then loosely by DFT, which in a few left the potential's cell as it was.", "In our tests the cohesive energies of 22 transition metals missed by 0.4 eV per atom on average, and a compound carries its elements' errors in proportion.", "The states at the Fermi level are averaged over about 0.1 eV.", "A label such as Ta1 counts that element's sites, in the structure's order.", "Our list of phases has no other structure of this formula, so none was compared."], "values": {"formation_energy_eV_per_atom": -0.49, "energy_above_hull_meV_per_atom": 120, "cohesive_energy_eV_per_atom": 7.14, "band_gap_eV": 0.0, "states_at_fermi_level_per_eV_per_atom": 0.34, "unenhanced_sommerfeld_coefficient_mJ_per_K2_per_mol_of_atoms": 0.8, "density_g_per_cm3": 12.47, "volume_Å3_per_atom": 14.0, "magnetic_order": "none", "formation_energy_with_spin_orbit_eV_per_atom": -0.493, "band_gap_with_spin_orbit_eV": 0.0, "states_at_fermi_level_with_spin_orbit_per_eV_per_atom": 0.32, "dimensions_of_bonding": 3, "is_polar": false, "nearest_neighbours_Å": {"Ta–C": 2.17, "Ta–Si": 2.62, "Ta–Zn": 2.83}, "neighbours": {"Ta1": "3 C at 2.21 Å, 3 Si at 2.62 Å and 9 Ta (3 at 3.01 and 6 at 3.18 Å)", "Ta2": "3 C at 2.17 Å, 3 Zn at 2.83 Å and 9 Ta (3 at 3.01 and 6 at 3.18 Å)", "Zn": "6 Ta at 2.83 Å and 6 Zn at 3.18 Å [anticuboctahedron]", "Si": "6 Ta at 2.62 Å [trigonal prism]", "C": "6 Ta (3 at 2.17 and 3 at 2.21 Å) [CTa₆ octahedron, angles 87 to 94°]"}, "shortest_distances_of_other_pairs_Å": {"Si–Si": 3.18}, "lowest_mixture_of_other_formulas": [{"formula": "Ta6C5", "space_group": "P3_112", "share_of_atoms": 0.55, "formation_energy_eV_per_atom": -0.718, "structure_is_by_analogy": true}, {"formula": "Ta5Si3", "space_group": "I4/mcm", "share_of_atoms": 0.314, "formation_energy_eV_per_atom": -0.669, "structure_is_from": "the Materials Project"}, {"formula": "Zn", "share_of_atoms": 0.125}, {"formula": "TaSi2", "space_group": "P6_422", "share_of_atoms": 0.011, "formation_energy_eV_per_atom": -0.46, "structure_is_from": "the Materials Project"}], "energy_above_that_mixture_meV_per_atom": 120}, "structure": {"cell": {"a": 3.175, "c": 12.829}, "sites": [["Ta", "2g", 0, 0, 0.3537], ["Ta", "2h", "1/3", "2/3", 0.1677], ["Zn", "1a", 0, 0, 0], ["Si", "1d", "1/3", "2/3", 0.5], ["C", "2i", "2/3", "1/3", 0.2579]], "relaxed_in": "r²SCAN", "before_relaxation": {"source": "a calculated one from the Open Quantum Materials Database", "space_group": "P-6m2", "cell": {"a": 3.173, "c": 13.035}, "sites": [["Ta", "2g", 0, 0, 0.3527], ["Ta", "2h", "1/3", "2/3", 0.1678], ["Zn", "1a", 0, 0, 0], ["Si", "1d", "1/3", "2/3", 0.5], ["C", "2i", "2/3", "1/3", 0.2579]]}}, "notes_on_the_results": {"notes": ["Through its 3 C, each Ta shares edges with 3 Ta, and corners with 9 Ta (Ta–C–Ta 92 to 178°). That count leaves out Zn and Si.", "The formation energy is relative to bcc Ta, hcp Zn, diamond Si and graphite.", "No lower state came from starting with parallel spins."]}, "run_times": {"relaxation_and_ground_state": ["The learned potential PET-MAD, first guess at the structure, which DFT may not use (8 atoms): 13 s on 4 vCPUs (Intel Xeon).", "r²SCAN single point, 5 runs (8 atoms): from 5 s (363 k-points, light settings) to 15 s (1,024 k-points) on 4 vCPUs, summing to 48 s.", "r²SCAN relaxation (8 atoms, 432 k-points, 7 steps): 17 s on 4 vCPUs (AMD EPYC).", "r²SCAN single point with band energies (8 atoms, 432 k-points, bands at 164 k-points): 13 s on 4 vCPUs (AMD EPYC).", "r²SCAN single point with density of states (8 atoms, 243 k-points, 1,944-point k-mesh for the density of states): 16 s on 4 vCPUs (AMD EPYC).", "r²SCAN+SOC single point with density of states (8 atoms, 243 k-points, 1,944-point k-mesh for the density of states): 14 s on 16 vCPUs (AMD EPYC).", "Together these used 11 vCPU-minutes."]}}